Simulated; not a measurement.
{"series": "the reactions of one O vacancy (at O52, a vacancy of O) in a stack of monoclinic HfO₂(001) on amorphous SiO₂, by the reagent", "what_changes": "the reagent", "about": "These values are gathered from the members' own records, and the series may have further members that aren't given here. A pair of members is compared in the methods that have both. The methods disagree on it if two put it in opposite orders, each by more than any stated margin, and it's otherwise too close to tell if one is within that margin. Signs are counted likewise. A percentage is null where the mean size is within the margin. Agreement between methods doesn't show that they're right.", "quantities": [{"quantity": "the barrier from the start, in eV", "methods_and_checks": ["Plane-wave PAW DFT, with waves that fade out about a cutoff of 510 eV and end at 561, the one k-point (¼, ¼, ¼) and 0.01 eV of Gaussian smearing. A learned potential proposed each route, and r²SCAN and HSE06 each relaxed its ends and its elastic band, unless a member's note says otherwise. The other hybrids are single points on HSE06's path, and the other functionals on r²SCAN's. Each member has its own lowest route, so the partner atoms can differ, as well as what the series changes. A route has a start and an end. Each is this route's own local minimum, with the reactants or the products side by side, and their lowest form can lie well under it. Against 10 measured activation energies of H₂'s reaction with dangling bonds and of the H's loss, with zero-point terms, HSE06 was 0.35 eV off on average (16% of their size). That missed our marks, but beat predicting no change between like cases. The others' mean misses were: HISS 0.36 eV (17%), r²SCAN 0.39 eV (18%). At the Si and Ge of a channel, its barriers counted from H₂ in the gas were on average 0.33 eV too low (21%), and its energies to free an H atom 0.48 eV too high (18%). Some of the measured barriers count from H₂ dissolved in the oxide, which could move that first error by 0.1 eV (6%) either way. Those are all in Si, SiGe, SiC or SiO₂, and no other material's, passivant's or step's energy was checked."], "members": [{"member": "H that leaves", "note": "The step is H in the O vacancy → the vacancy + H on a nearby anion, in a cell of charge +1. In r²SCAN the program warned that the band's barrier is doubtful. In r²SCAN no point of the path is higher than its end, which stands for the top.", "HSE06": 2.88, "HISS": 3.09, "r²SCAN": 2.93}, {"member": "a proton that strips its H", "note": "The step is H in the O vacancy + H on a nearby anion → the vacancy + H₂, in a cell of charge +2. In r²SCAN another route's start, with the reactants placed otherwise, lies 0.07 eV under this one's, so the barrier from there is that much higher.", "HSE06": 0.96, "HISS": 1.05, "r²SCAN": 0.82}], "agreement": {"margin": 0.05, "all methods": {"on_each_member's_sign": {"agree": 2, "disagree": 0}, "on_each_pair's_order": {"agree": 1, "disagree": 0}}, "HISS against HSE06": {"on_each_member's_sign": {"agree": 2, "disagree": 0}, "on_each_pair's_order": {"agree": 1, "disagree": 0}, "mean_difference": 0.15, "mean_absolute_difference_as_percent_of_the_mean_size": 7.8, "mean_absolute_difference_in_changes_between_members_as_percent_of_their_mean_size": 6.2}, "r²SCAN against HSE06": {"on_each_member's_sign": {"agree": 2, "disagree": 0}, "on_each_pair's_order": {"agree": 1, "disagree": 0}, "mean_difference": -0.045, "mean_absolute_difference_as_percent_of_the_mean_size": 4.9, "mean_absolute_difference_in_changes_between_members_as_percent_of_their_mean_size": 9.9}}}, {"quantity": "the reverse barrier, in eV", "methods_and_checks": ["Plane-wave PAW DFT, with waves that fade out about a cutoff of 510 eV and end at 561, the one k-point (¼, ¼, ¼) and 0.01 eV of Gaussian smearing. A learned potential proposed each route, and r²SCAN and HSE06 each relaxed its ends and its elastic band, unless a member's note says otherwise. The other hybrids are single points on HSE06's path, and the other functionals on r²SCAN's. Each member has its own lowest route, so the partner atoms can differ, as well as what the series changes. A route has a start and an end. Each is this route's own local minimum, with the reactants or the products side by side, and their lowest form can lie well under it. Against 10 measured activation energies of H₂'s reaction with dangling bonds and of the H's loss, with zero-point terms, HSE06 was 0.35 eV off on average (16% of their size). That missed our marks, but beat predicting no change between like cases. The others' mean misses were: HISS 0.36 eV (17%), r²SCAN 0.39 eV (18%). At the Si and Ge of a channel, its barriers counted from H₂ in the gas were on average 0.33 eV too low (21%), and its energies to free an H atom 0.48 eV too high (18%). Some of the measured barriers count from H₂ dissolved in the oxide, which could move that first error by 0.1 eV (6%) either way. Those are all in Si, SiGe, SiC or SiO₂, and no other material's, passivant's or step's energy was checked."], "members": [{"member": "H that leaves", "note": "The step is H in the O vacancy → the vacancy + H on a nearby anion, in a cell of charge +1. In r²SCAN the program warned that the band's barrier is doubtful. In r²SCAN no point of the path is higher than its end, which stands for the top.", "HSE06": 0.04, "HISS": 0.08, "r²SCAN": 0.0}, {"member": "a proton that strips its H", "note": "The step is H in the O vacancy + H on a nearby anion → the vacancy + H₂, in a cell of charge +2. In r²SCAN another route's start, with the reactants placed otherwise, lies 0.07 eV under this one's, so the barrier from there is that much higher.", "HSE06": 0.09, "HISS": 0.13, "r²SCAN": 0.09}], "agreement": {"margin": 0.05, "all methods": {"on_each_member's_sign": {"agree": 1, "disagree": 0, "too_close_to_tell": 1}, "on_each_pair's_order": {"agree": 0, "disagree": 0, "too_close_to_tell": 1}}, "HISS against HSE06": {"on_each_member's_sign": {"agree": 1, "disagree": 0, "too_close_to_tell": 1}, "on_each_pair's_order": {"agree": 0, "disagree": 0, "too_close_to_tell": 1}, "mean_difference": 0.04, "mean_absolute_difference_as_percent_of_the_mean_size": 61.5, "mean_absolute_difference_in_changes_between_members_as_percent_of_their_mean_size": null}, "r²SCAN against HSE06": {"on_each_member's_sign": {"agree": 1, "disagree": 0, "too_close_to_tell": 1}, "on_each_pair's_order": {"agree": 0, "disagree": 0, "too_close_to_tell": 1}, "mean_difference": -0.02, "mean_absolute_difference_as_percent_of_the_mean_size": 30.8, "mean_absolute_difference_in_changes_between_members_as_percent_of_their_mean_size": null}}}, {"quantity": "the reaction energy, in eV", "methods_and_checks": ["Plane-wave PAW DFT, with waves that fade out about a cutoff of 510 eV and end at 561, the one k-point (¼, ¼, ¼) and 0.01 eV of Gaussian smearing. A learned potential proposed each route, and r²SCAN and HSE06 each relaxed its ends and its elastic band, unless a member's note says otherwise. The other hybrids are single points on HSE06's path, and the other functionals on r²SCAN's. Each member has its own lowest route, so the partner atoms can differ, as well as what the series changes. A route has a start and an end. Each is this route's own local minimum, with the reactants or the products side by side, and their lowest form can lie well under it. Against 10 measured activation energies of H₂'s reaction with dangling bonds and of the H's loss, with zero-point terms, HSE06 was 0.35 eV off on average (16% of their size). That missed our marks, but beat predicting no change between like cases. The others' mean misses were: HISS 0.36 eV (17%), r²SCAN 0.39 eV (18%). At the Si and Ge of a channel, its barriers counted from H₂ in the gas were on average 0.33 eV too low (21%), and its energies to free an H atom 0.48 eV too high (18%). Some of the measured barriers count from H₂ dissolved in the oxide, which could move that first error by 0.1 eV (6%) either way. Those are all in Si, SiGe, SiC or SiO₂, and no other material's, passivant's or step's energy was checked."], "members": [{"member": "H that leaves", "note": "The step is H in the O vacancy → the vacancy + H on a nearby anion, in a cell of charge +1. In r²SCAN the program warned that the band's barrier is doubtful. In r²SCAN no point of the path is higher than its end, which stands for the top.", "HSE06": 2.84, "HISS": 3.0, "r²SCAN": 2.93}, {"member": "a proton that strips its H", "note": "The step is H in the O vacancy + H on a nearby anion → the vacancy + H₂, in a cell of charge +2. In r²SCAN another route's start, with the reactants placed otherwise, lies 0.07 eV under this one's, so the barrier from there is that much higher.", "HSE06": 0.87, "HISS": 0.93, "r²SCAN": 0.73}], "agreement": {"margin": 0.05, "all methods": {"on_each_member's_sign": {"agree": 2, "disagree": 0}, "on_each_pair's_order": {"agree": 1, "disagree": 0}}, "HISS against HSE06": {"on_each_member's_sign": {"agree": 2, "disagree": 0}, "on_each_pair's_order": {"agree": 1, "disagree": 0}, "mean_difference": 0.11, "mean_absolute_difference_as_percent_of_the_mean_size": 5.9, "mean_absolute_difference_in_changes_between_members_as_percent_of_their_mean_size": 5.1}, "r²SCAN against HSE06": {"on_each_member's_sign": {"agree": 2, "disagree": 0}, "on_each_pair's_order": {"agree": 1, "disagree": 0}, "mean_difference": -0.025, "mean_absolute_difference_as_percent_of_the_mean_size": 6.2, "mean_absolute_difference_in_changes_between_members_as_percent_of_their_mean_size": 11.7}}}]}